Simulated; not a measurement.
{"formula": "SrY2InO", "space_group": "P4/mmm", "property": "Bader charges", "method": {"name": "r²SCAN, with Bader's analysis of the density", "program": "our DFT code", "known_error": "In our tests on over 100 crystals, our DFT code's and VASP's mean charges of an element differed by 0.01 e in the median, and by about 0.3 e at most, in perchlorates, where our DFT code's match a calculation with all the electrons."}, "notes": ["A Bader charge is not an oxidation state: in a salt it's usually smaller, and in an alloy it also counts how the atoms share the space.", "Our own script averages the atoms' charges, and gives any maximum of the density on a bond between two like atoms of a non-metal or metalloid to those atoms.", "Electrons between the atoms, as in an electride, count as an atom's unless the density has a maximum there."], "structure": {"cell": {"a": 4.83, "c": 5.033}, "sites": [["Sr", "1a", 0, 0, 0], ["Y", "2e", 0, 0.5, 0.5], ["In", "1c", 0.5, 0.5, 0], ["O", "1b", 0, 0, 0.5]], "relaxed_in": "r²SCAN", "starting_structure": "a calculated one from the Alexandria database"}, "values": {"mean_charges_e": {"Sr": 1.2, "Y": 1.36, "In": -2.34, "O": -1.58}, "mean_basin_volumes_Å3": {"Sr": 18.6, "Y": 19.5, "In": 45.8, "O": 14.1}}, "ground_state": {"method": "r²SCAN", "program": "our DFT code", "energy_above_hull_meV_per_atom": 101, "magnetic_order": "none"}, "run_times": {"this_property": ["Our DFT code, r²SCAN single point with Bader charges (5 atoms, 700 k-points): 17 s on 4 vCPUs (Intel Xeon)."]}}